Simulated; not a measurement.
{"material": "amorphous SiO₂/largely crystalline HfO₂ with an oxide layer of 75% Ba and 25% W", "family": "dipole layers between amorphous silica and largely crystalline hafnia", "design": {"dopant": "W", "codopant": "Ba", "share": 75}, "added_cations_1e14_per_cm2": {"Ba": 5.44, "W": 1.81}, "method": "Learned potentials made this structure. NEP89 quenched the two films, and PET-MAD relaxed them, and then, with every mass set to 25 u, melted the middle of the stack at 5000 K, held it at 3200 K for 4.5 ps, cooled it to 1400 K in 9 ps and then to 100 K, and relaxed it. r²SCAN at 500 eV (PAW, Γ point, dipole correction) then relaxed it for up to 12 steps, towards 0.12 eV/Å. Atoms tagged 0 stayed where the potentials put them, and those tagged 2 moved as one body. The undoped stacks' and crystalline oxides' values were calculated beforehand in the DFT code, with the same PAW files. A threshold shift is the vacuum step of a blank, which is the same stack with a layer of HfO₂, less this stack's.", "check_against_measurements": "This method missed its check: for six elements, differences between mean shifts were 0.32 V off, where 0.25 was allowed and predicting no change gives 0.44. That supports a large change's direction, and not its size. The other quantities are unchecked. No measured shift was compared for Ba. No measured shift was compared for W.", "limits": "There is no silicon channel, gate metal or fixed charge, and the layer was put at the interface by hand. The potentials have no explicit long-range electrostatics. PET-MAD's energies favour large dipoles more than r²SCAN's do, so it probably exaggerates differences between layers. The slab's free faces can set its gap. The melt's height is fixed by an assumed volume for each oxide, which the added thickness mostly repeats.", "note": "This is one small glass. Its step scatters from glass to glass by 0.6 to 1.2 V, depending on the layer, so only the mean of many is a prediction. A state's shares are as the DFT code divides it among the atoms, and another division would give other shares.", "zero_of_the_shifts": "The blank only adds HfO₂ to HfO₂, which should shift nothing, yet its vacuum step lies 0.26 ± 0.05 V from that of the stack with no layer, for an unknown cause. So the zero of these shifts is unsure by about that much, and those from the blank were mostly more negative than the measured ones.", "threshold_shift_of_all_cells_V": {"mean": -1.109, "standard_error": 0.077, "cells": 126, "mean_from_the_stack_with_no_layer": -0.844}, "r2SCAN": {"vacuum_step_hafnia_less_silica_eV": -0.282, "slab_gap_eV": 3.335, "highest_filled_state_shares": {"O": 0.95, "Si": 0.0, "Hf": 0.04, "Ba": 0.0, "W": 0.0}, "lowest_empty_state_shares": {"O": 0.37, "Si": 0.0, "Hf": 0.07, "Ba": 0.01, "W": 0.55}, "threshold_shift_V": -2.104, "largest_force_left_eV_per_angstrom": 0.101, "dopants": {"Ba": {"effective_coordination_number": 5.56, "oxygen_bond_angstrom": 2.665, "share_of_its_oxygens_on_Si": 0.25, "share_of_its_oxygens_on_Hf": 0.68}, "W": {"effective_coordination_number": 5.04, "oxygen_bond_angstrom": 1.879, "share_of_its_oxygens_on_Si": 0.0, "share_of_its_oxygens_on_Hf": 0.73}}, "Si_O_Si_bridges": 45, "oxygens_on_one_Si": 6, "O_O_bonds": 0}, "structure_from_the_learned_potentials": {"cell_angstrom": [10.5, 10.5, 30.0], "elements": "O Si Si Si O O O Si O O O Si Si O Si O Si Si Si O Si O O Si O O O Si Si O O O O O Si O O Si O O Si O O O O Si O O Si O O O O Si O Si O O O Si Si O O Si O O O O O O O O Hf O O Hf O O O O Hf O O Hf Hf O Hf O O O Hf O Hf O O O O O Hf O Hf O O O Hf O O Hf O O Hf Hf O O Hf O O O O Hf Hf O O O O Hf O Hf O O Hf O O O Hf O O O Hf O Hf O O Hf O O O Ba O O O O Ba O O O O Ba W Ba Ba Ba W O", "tags": "11100011111001000110111001011001110001011000001100101011000001110010000121212211121221122211111221212111221211112122221122111122221211222222112111111111111111111111", "positions_angstrom": [[4.683, 2.188, 11.75], [5.477, 3.289, 10.893], [6.419, 7.322, 9.128], [1.159, 3.825, 5.946], [6.919, 7.622, 5.962], [6.469, 1.469, 6.183], [10.336, 4.212, 9.925], [9.85, 4.184, 11.506], [3.112, 3.104, 16.239], [7.87, 0.561, 11.197], [4.508, 1.527, 14.22], [8.874, 3.632, 6.272], [10.361, 4.846, 8.447], [1.52, 10.228, 10.586], [3.841, 4.795, 5.75], [1.033, 4.197, 7.533], [7.846, 0.888, 6.861], [7.04, 1.035, 9.865], [4.58, 9.639, 9.95], [4.77, 3.497, 5.351], [7.099, 5.744, 11.651], [9.962, 1.052, 9.94], [2.299, 1.285, 12.694], [8.081, 8.376, 6.846], [1.217, 0.791, 8.183], [8.541, 5.051, 11.725], [1.856, 8.238, 7.364], [1.392, 0.031, 12.181], [0.512, 10.486, 9.35], [8.982, 2.022, 6.565], [10.392, 9.069, 8.816], [5.925, 4.56, 11.766], [5.332, 8.219, 9.901], [6.906, 6.824, 12.753], [2.26, 1.358, 7.08], [3.602, 4.779, 7.349], [3.718, 9.927, 8.574], [4.701, 0.152, 15.04], [2.317, 4.683, 5.158], [6.731, 2.621, 10.122], [3.65, 2.209, 13.01], [7.567, 8.204, 8.405], [1.594, 2.268, 5.932], [10.159, 4.002, 5.32], [4.715, 6.122, 5.428], [6.066, 3.047, 6.234], [3.732, 7.265, 12.798], [3.907, 9.626, 11.425], [0.318, 7.854, 7.839], [0.245, 6.421, 8.613], [1.859, 9.189, 12.943], [8.157, 9.908, 6.305], [10.31, 0.327, 12.473], [4.162, 3.597, 8.292], [9.386, 2.668, 11.933], [3.444, 8.804, 12.771], [7.372, 3.883, 5.71], [3.384, 2.216, 7.893], [7.768, 0.681, 8.446], [3.17, 9.232, 7.197], [5.41, 7.195, 6.438], [4.281, 3.89, 9.868], [7.035, 6.232, 10.095], [9.36, 1.15, 11.436], [5.585, 6.609, 7.953], [2.811, 0.039, 6.304], [5.62, 0.336, 9.882], [9.612, 7.793, 6.718], [8.996, 4.578, 7.594], [4.389, 8.449, 6.506], [5.712, 3.369, 7.806], [4.177, 9.412, 14.109], [4.215, 0.022, 24.414], [8.166, 3.897, 18.933], [5.688, 0.023, 23.029], [10.227, 4.61, 18.138], [2.923, 8.78, 24.786], [8.208, 7.021, 22.834], [1.439, 4.814, 17.146], [5.112, 4.184, 17.616], [8.318, 10.475, 20.653], [8.211, 3.522, 22.836], [1.418, 8.781, 21.247], [4.215, 3.523, 24.416], [6.8, 5.275, 23.32], [6.799, 8.89, 21.197], [2.176, 3.598, 20.582], [5.683, 7.024, 23.026], [0.116, 1.772, 24.837], [0.116, 8.774, 24.839], [7.213, 9.767, 17.087], [9.296, 9.437, 17.64], [8.721, 3.786, 20.78], [7.861, 8.043, 16.07], [3.419, 8.458, 19.827], [2.962, 0.024, 22.828], [5.363, 8.771, 24.842], [7.017, 10.37, 19.092], [9.467, 3.522, 24.417], [7.056, 5.069, 21.217], [1.549, 5.277, 23.315], [9.909, 2.985, 17.1], [9.646, 0.999, 19.628], [8.068, 1.106, 16.863], [1.553, 1.774, 23.313], [0.431, 7.026, 23.024], [9.252, 8.536, 20.729], [6.803, 1.773, 23.322], [5.495, 8.802, 17.66], [7.505, 1.849, 21.188], [0.249, 7.23, 20.585], [9.888, 0.963, 17.665], [5.687, 3.524, 23.029], [1.677, 5.625, 21.131], [1.552, 8.775, 23.312], [0.436, 0.024, 23.023], [0.114, 5.274, 24.839], [5.361, 5.274, 24.842], [2.859, 2.936, 18.82], [2.603, 1.439, 17.344], [9.465, 7.023, 24.416], [8.213, 0.017, 22.836], [4.016, 4.526, 20.741], [8.046, 7.274, 18.675], [0.205, 3.715, 19.918], [5.378, 9.097, 19.599], [2.96, 3.525, 22.832], [9.47, 0.02, 24.415], [8.174, 5.275, 24.79], [8.176, 1.775, 24.791], [2.524, 10.367, 20.523], [2.92, 5.279, 24.786], [3.188, 5.929, 18.675], [9.389, 5.767, 20.769], [6.801, 8.773, 23.319], [2.956, 7.032, 22.83], [0.435, 3.525, 23.024], [2.924, 1.776, 24.785], [4.212, 7.025, 24.414], [5.364, 1.773, 24.842], [3.723, 6.451, 20.574], [1.834, 1.72, 21.207], [8.174, 8.772, 24.792], [7.628, 6.98, 20.59], [3.146, 3.671, 13.319], [0.978, 1.088, 16.358], [1.778, 0.144, 18.699], [2.709, 5.445, 11.539], [0.206, 7.778, 16.126], [3.698, 5.929, 15.984], [0.211, 6.916, 18.609], [3.796, 0.174, 16.392], [7.363, 3.483, 16.501], [6.214, 10.313, 15.397], [4.386, 0.349, 20.035], [5.57, 7.029, 20.091], [9.063, 5.661, 16.753], [5.708, 7.242, 14.73], [3.41, 4.705, 17.223], [0.936, 3.445, 14.732], [5.563, 2.788, 19.817], [2.491, 8.165, 17.216], [9.278, 7.498, 17.127], [0.533, 4.638, 12.446]]}, "structure_after_r2SCAN": {"cell_angstrom": [10.5, 10.5, 30.0], "elements": "O Si Si Si O O O Si O O O Si Si O Si O Si Si Si O Si O O Si O O O Si Si O O O O O Si O O Si O O Si O O O O Si O O Si O O O O Si O Si O O O Si Si O O Si O O O O O O O O Hf O O Hf O O O O Hf O O Hf Hf O Hf O O O Hf O Hf O O O O O Hf O Hf O O O Hf O O Hf O O Hf Hf O O Hf O O O O Hf Hf O O O O Hf O Hf O O Hf O O O Hf O O O Hf O Hf O O Hf O O O Ba O O O O Ba O O O O Ba W Ba Ba Ba W O", "tags": "11100011111001000110111001011001110001011000001100101011000001110010000121212211121221122211111221212111221211112122221122111122221211222222112111111111111111111111", "positions_angstrom": [[4.645, 2.19, 11.734], [5.444, 3.292, 10.892], [6.411, 7.332, 9.135], [1.159, 3.825, 5.946], [6.919, 7.622, 5.962], [6.469, 1.469, 6.183], [10.335, 4.221, 9.927], [9.836, 4.19, 11.514], [3.091, 3.212, 16.257], [7.875, 0.573, 11.187], [4.444, 1.566, 14.204], [8.874, 3.632, 6.272], [10.361, 4.846, 8.447], [1.517, 10.186, 10.578], [3.841, 4.795, 5.75], [1.033, 4.197, 7.533], [7.846, 0.888, 6.861], [7.037, 1.047, 9.865], [4.572, 9.652, 9.957], [4.77, 3.497, 5.351], [7.066, 5.735, 11.687], [9.977, 1.056, 9.94], [2.274, 1.276, 12.644], [8.081, 8.376, 6.846], [1.217, 0.791, 8.183], [8.49, 5.004, 11.707], [1.856, 8.238, 7.364], [1.385, 0.003, 12.175], [0.515, 10.483, 9.353], [8.982, 2.022, 6.565], [10.392, 9.069, 8.816], [5.89, 4.555, 11.769], [5.315, 8.231, 9.884], [6.885, 6.763, 12.837], [2.26, 1.358, 7.08], [3.602, 4.779, 7.349], [3.718, 9.927, 8.574], [4.665, 0.216, 15.057], [2.317, 4.683, 5.158], [6.703, 2.627, 10.124], [3.594, 2.222, 12.986], [7.567, 8.204, 8.405], [1.594, 2.268, 5.932], [10.159, 4.002, 5.32], [4.715, 6.122, 5.428], [6.066, 3.047, 6.234], [3.8, 7.293, 12.799], [3.924, 9.644, 11.438], [0.318, 7.854, 7.839], [0.245, 6.421, 8.613], [1.871, 9.171, 12.936], [8.157, 9.908, 6.305], [10.301, 0.286, 12.456], [4.162, 3.597, 8.292], [9.412, 2.66, 11.932], [3.467, 8.823, 12.792], [7.372, 3.883, 5.71], [3.384, 2.216, 7.893], [7.768, 0.681, 8.446], [3.17, 9.232, 7.197], [5.41, 7.195, 6.438], [4.261, 3.905, 9.862], [7.001, 6.27, 10.141], [9.37, 1.142, 11.436], [5.585, 6.609, 7.953], [2.811, 0.039, 6.304], [5.625, 0.334, 9.869], [9.612, 7.793, 6.718], [8.996, 4.578, 7.594], [4.389, 8.449, 6.506], [5.712, 3.369, 7.806], [4.162, 9.452, 14.137], [4.247, 0.106, 24.448], [8.133, 3.96, 18.973], [5.72, 0.107, 23.063], [10.17, 4.724, 18.207], [2.955, 8.864, 24.82], [8.24, 7.105, 22.869], [1.408, 4.884, 17.245], [5.101, 4.313, 17.605], [8.315, 10.559, 20.685], [8.243, 3.606, 22.87], [1.444, 8.865, 21.275], [4.248, 3.607, 24.451], [6.832, 5.359, 23.354], [6.804, 8.986, 21.224], [2.168, 3.69, 20.607], [5.715, 7.108, 23.061], [0.148, 1.856, 24.871], [0.148, 8.858, 24.873], [7.209, 9.863, 17.099], [9.33, 9.556, 17.625], [8.706, 3.852, 20.813], [7.874, 8.164, 16.069], [3.435, 8.557, 19.862], [2.994, 0.108, 22.862], [5.395, 8.855, 24.876], [7.036, 10.443, 19.106], [9.5, 3.606, 24.451], [7.073, 5.15, 21.249], [1.581, 5.361, 23.349], [9.854, 3.12, 17.127], [9.638, 1.077, 19.656], [8.042, 1.216, 16.894], [1.585, 1.858, 23.348], [0.464, 7.11, 23.058], [9.256, 8.631, 20.774], [6.835, 1.857, 23.356], [5.473, 8.919, 17.662], [7.504, 1.94, 21.217], [0.245, 7.333, 20.623], [9.863, 1.084, 17.689], [5.72, 3.608, 23.064], [1.673, 5.719, 21.155], [1.584, 8.859, 23.346], [0.469, 0.108, 23.057], [0.146, 5.358, 24.873], [5.393, 5.358, 24.877], [2.87, 3.059, 18.838], [2.593, 1.552, 17.374], [9.497, 7.107, 24.45], [8.246, 0.101, 22.87], [4.01, 4.629, 20.768], [8.013, 7.446, 18.693], [0.195, 3.785, 19.956], [5.395, 9.185, 19.615], [2.992, 3.609, 22.866], [9.502, 0.104, 24.45], [8.206, 5.359, 24.824], [8.208, 1.859, 24.825], [2.556, 10.458, 20.56], [2.952, 5.363, 24.82], [3.196, 6.045, 18.708], [9.387, 5.855, 20.709], [6.833, 8.857, 23.354], [2.988, 7.116, 22.864], [0.467, 3.609, 23.058], [2.956, 1.86, 24.819], [4.244, 7.109, 24.449], [5.396, 1.857, 24.876], [3.726, 6.553, 20.625], [1.873, 1.81, 21.237], [8.206, 8.856, 24.827], [7.628, 7.075, 20.6], [3.084, 3.683, 13.276], [0.961, 1.245, 16.393], [1.8, 0.251, 18.732], [2.676, 5.492, 11.582], [0.199, 7.813, 16.096], [3.616, 6.031, 16.001], [0.195, 7.076, 18.629], [3.757, 0.276, 16.398], [7.363, 3.611, 16.482], [6.188, 10.416, 15.41], [4.418, 0.438, 20.076], [5.569, 7.121, 20.132], [9.014, 5.776, 16.831], [5.703, 7.32, 14.833], [3.384, 4.814, 17.267], [0.923, 3.598, 14.84], [5.566, 2.902, 19.83], [2.47, 8.274, 17.304], [9.295, 7.621, 17.142], [0.485, 4.701, 12.464]]}, "run_times": ["melt and quench of 2 cells with the learned potential PET-MAD, 64 runs (164 atoms): 1,806 to 5,911 s each on 4 vCPUs (AMD EPYC, Intel Xeon).", "r²SCAN relaxation, 127 runs (164 atoms): 127 to 850 s each on 16 vCPUs (AMD EPYC, Intel Xeon).", "HSE06 single point, 4 runs (164 atoms): 457 to 719 s each on 16 vCPUs (AMD EPYC)."]}